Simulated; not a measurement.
{"formula": "CaRhIn4", "space_group": "Pmma", "property": "Seebeck coefficient against doping and temperature", "of": {"carriers": "holes"}, "method": {"name": "Boltzmann equation at a constant relaxation time, on r²SCAN's bands with spin–orbit coupling", "program": "The DFT code and BoltzTraP2 26.3.1", "known_error": "In our tests on six undoped semimetals at 300 K, it had the wrong sign in four, and missed the measured coefficients by 9 to 177 μV/K. In later tests with the DFT code on ScAs and WSi₂, whose bands overlap by over 1 eV, it had the right signs, and missed their small coefficients by up to 7 μV/K. Our only test on a doped crystal whose bands overlap by over 0.1 eV in r²SCAN was Cu₃SbSe₄, which is really a semiconductor, and there it missed measured coefficients by up to 340 μV/K. Our checks add no k-points between the lines that a note describes, so a value can occasionally be off by several times what they show, above all where many bands cross near an edge, as in a supercell."}, "notes": ["Each mass is that of one parabolic band with as many holes and the same conductivity or Seebeck coefficient. Those are of the holes alone, and count the undoped crystal's own among them. The Seebeck mass is null where no such band was found.", "The values without an axis are for grains of all orientations side by side.", "While one sign of carrier conducts, the coefficient depends on how the relaxation time changes with energy, and not on its length. The second set of values has scattering in proportion to the density of states, which in doped crystals missed measurements by more, nearly always falling short, and sometimes had the wrong sign. Among undoped semimetals it had the measured sign in CoSi, NbP, NbAs, TaAs and ScAs, but on r²SCAN's bands not in Fe₂VAl.", "The highest power factor is sought among the dopings of 10¹⁷ to 10²¹ per cm³ that give the coefficient the carriers' own sign, and leave the Fermi level within 0.5 eV of the overlap.", "Doping only moves the Fermi level in the static crystal's bands, which is crude at 10²¹ per cm³. Phonon drag and polarons are left out, and whether the crystal can be so doped or so heated isn't calculated."], "caution": "Some of these results are doubtful; see the notes after them.", "structure": {"cell": {"a": 8.681, "b": 4.263, "c": 7.468}, "sites": [["Ca", "2e", 0.25, 0, 0.3992], ["Rh", "2e", 0.25, 0, 0.8073], ["In", "2a", 0, 0, 0], ["In", "2f", 0.25, 0.5, 0.0655], ["In", "4j", 0.0654, 0.5, 0.6863]], "relaxed_in": "r²SCAN", "starting_structure": "a calculated one from the Materials Project"}, "values": {"net_doping_per_cm3": [1e+18, 1e+19, 1e+20, 1e+21], "seebeck_coefficient_microvolt_per_K": {"300 K": [1, 1, 1, 1], "600 K": [3, 3, 3, 2], "900 K": [6, 6, 5, 5]}, "seebeck_coefficient_with_scattering_by_density_of_states_microvolt_per_K": {"300 K": [-8, -8, -9, -14], "600 K": [-15, -16, -16, -25], "900 K": [-21, -21, -22, -31]}, "seebeck_coefficient_by_axis_microvolt_per_K": {"a": {"300 K": [2, 2, 3, 9], "600 K": [7, 7, 8, 17], "900 K": [12, 12, 13, 23]}, "b": {"300 K": [2, 1, 1, -2], "600 K": [3, 3, 2, -2], "900 K": [5, 5, 4, 0]}, "c": {"300 K": [1, 1, 1, -2], "600 K": [1, 1, 1, -4], "900 K": [2, 2, 1, -4]}}, "conductivity_over_relaxation_time_1e18_per_ohm_m_s": {"300 K": [260, 260, 260, 270], "600 K": [260, 260, 260, 270], "900 K": [260, 260, 260, 270]}, "conductivity_over_relaxation_time_by_axis_1e18_per_ohm_m_s": {"a": {"300 K": [170, 170, 170, 190], "600 K": [180, 180, 180, 190], "900 K": [180, 180, 180, 190]}, "b": {"300 K": [400, 400, 400, 400], "600 K": [390, 390, 390, 390], "900 K": [390, 390, 390, 390]}, "c": {"300 K": [220, 220, 220, 220], "600 K": [220, 220, 220, 210], "900 K": [210, 210, 210, 210]}}, "undoped_seebeck_coefficient_microvolt_per_K": {"300 K": 1, "600 K": 3, "900 K": 6}, "undoped_seebeck_coefficient_with_scattering_by_density_of_states_microvolt_per_K": {"300 K": -8, "600 K": -15, "900 K": -21}, "undoped_seebeck_coefficient_by_axis_microvolt_per_K": {"a": {"300 K": 2, "600 K": 7, "900 K": 12}, "b": {"300 K": 2, "600 K": 3, "900 K": 5}, "c": {"300 K": 1, "600 K": 1, "900 K": 2}}, "undoped_conductivity_over_relaxation_time_1e18_per_ohm_m_s": {"300 K": 260, "600 K": 260, "900 K": 260}, "undoped_conductivity_over_relaxation_time_by_axis_1e18_per_ohm_m_s": {"a": {"300 K": 170, "600 K": 180, "900 K": 180}, "b": {"300 K": 400, "600 K": 390, "900 K": 390}, "c": {"300 K": 220, "600 K": 220, "900 K": 210}}, "undoped_carriers_of_each_sign_per_cm3": {"300 K": 3.5e+21, "600 K": 3.5e+21, "900 K": 3.5e+21}, "fermi_level_below_the_valence_band_top_eV": {"300 K": [1.75, 1.75, 1.76, 1.86], "600 K": [1.75, 1.75, 1.76, 1.85], "900 K": [1.74, 1.74, 1.75, 1.84]}, "conductivity_mass_in_electron_masses": {"300 K": [0.6, 0.6, 0.61, 0.67], "600 K": [0.61, 0.61, 0.61, 0.68], "900 K": [0.61, 0.61, 0.62, 0.68]}, "seebeck_mass_in_electron_masses": {"300 K": [null, null, null, null], "600 K": [null, null, null, 0.33], "900 K": [0.3, 0.3, 0.3, 0.38]}, "highest_power_factor_over_relaxation_time_1e10_W_per_m_K2_s": {"300 K": null, "600 K": null, "900 K": null}, "doping_at_that_power_factor_per_cm3": {"300 K": null, "600 K": null, "900 K": null}, "seebeck_coefficient_at_that_power_factor_microvolt_per_K": {"300 K": null, "600 K": null, "900 K": null}, "overlap_of_these_bands_eV": 2.9}, "ground_state": {"method": "r²SCAN", "program": "dft", "energy_above_hull_meV_per_atom": 0, "magnetic_order": "none"}, "notes_on_the_results": {"notes": ["The undoped crystal's own electrons and holes change the coefficient by 10 μV/K or more up to 10²⁰ per cm³ at 300 K, up to 10²¹ at 600 K and up to 10²¹ at 900 K, and the second set's often at heavier doping and lower temperature too. Those values hang on the overlap, and on giving electrons and holes the same relaxation time. HSE06 gives these bands no gap.", "The bands have an overlap of 2.90 eV, against an overlap of 2.94 eV without spin–orbit coupling. A narrow gap or an overlap can change much with the method, and these results with it.", "Within 0.3 eV of their top, the valence bands have maxima at Γ (one valley).", "The sums count the calculated bands' states within 1.2 eV of the band edges, with BoltzTraP2's limit on the Fermi function's argument (fd._FD_XMAX) set to 60. For the second set, our script finds the mean squared velocity at each energy in bins of 0.005 meV, on up to eight randomly shifted k-meshes.", "BoltzTraP2 interpolated the bands from 2,754 k-points that symmetry leaves distinct, and misses further points in and around the overlap by about 1 meV. The crystal's lattice planes lie up to 8.7 Å apart, so each k-point near a band edge was put on a line of 12 across the zone, at right angles to those planes. As a check, the sums were repeated with lines of half as many, and with a Fourier series that is smoother from one line to the next, and on a coarser mesh of the interpolated bands, each time with other random shifts. That changes the given tables of Seebeck coefficients and conductivities by 4% or less, with a coefficient's size taken as at least 86 μV/K and at most 500. Any that it changes by over 5%, or doesn't give, is null, as is an axis's coefficient wherever its conductivity is. So is any mass or power factor that rests on one, or itself changes by over 10%, or whose best doping isn't settled.", "If the real crystal has a gap, even HSE06 may leave it too narrow or closed, since the structure was relaxed without one, which can move the bonds that set it.", "The undoped values hang on the overlap, and the coefficient above all on the assumption that electrons and holes have the same relaxation time. At 300, 600 and 900 K the two sets disagree even in its sign, so the bands alone don't settle it."]}, "run_times": {"this_property": ["r²SCAN+SOC single point with band energies, 15 runs (12 atoms, 200 k-points): from 44 s (bands at 36 k-points) to 5.7 min (bands at 225 k-points) on 16 vCPUs, summing to 42 min.", "BoltzTraP2, band interpolation and Boltzmann transport, 4 runs (12 atoms, 19 bands): from 50 s to 2.0 min (both of those: 2,754 irreducible k-points) on 4 vCPUs (AMD EPYC), summing to 5.5 min.", "BoltzTraP2, band interpolation and search for valleys (12 atoms, 19 bands, 729 irreducible k-points): 12 s on 4 vCPUs (AMD EPYC).", "Together these used 11 vCPU-hours."]}}